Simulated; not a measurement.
{"formula": "MgPtNpO6", "space_group": "P-31c", "property": "Mössbauer parameters", "of": {"nucleus": "237Np"}, "method": {"name": "r²SCAN", "program": "dft", "known_error": "In our tests its isomer shifts missed 6 measured ones by 6 mm/s on average, of a range of 92."}, "notes": ["The parameters are for atoms at rest. They are calculated with harder PAW data than usual. Velocities are for the γ ray of 59.54 keV. The coupling is eQVzz, for the ground level's tabulated quadrupole moment Q of +3886 mb (Stone, IAEA, INDC(NDS)-0833, 2021).", "The isomer shift is against NpAl₂, from the density at the nucleus by a straight line that is fitted to the measured shifts of 6 sites. So few sites, of which only one is in a metal, make the known error itself unsure. The one of Np(VI) was missed by 16 mm/s when it was left out of the fit. We haven't compared this nucleus's calculated couplings with measured ones.", "Spin–orbit coupling is left out, which can move the gradients at and beside Pt and Np. In our tests it moved some heavy elements' by next to nothing, and Bi's in Bi₂Se₃ by over half.", "The gradients are those of the magnetic state, whose order, uneven filling of the orbitals or slight distortion can give a site a gradient or an asymmetry that the structure's symmetry forbids.", "The line was fitted to shifts from −57 to +35 mm/s, so one outside that range may be further off.", "The remaining notes are on the crystal's structure and ground state.", "A partly filled 5f shell has several states in r²SCAN, and a calculation can end in one that is up to 0.1 eV per atom above the lowest, with another gap and another ranking of the magnetic orders.", "The ground state's moments on neptunium are the spins alone, without the orbital moments that spin–orbit coupling brings. The real moments on neptunium, and their order, may be quite different, or they may vanish.", "r²SCAN puts the filled 5f levels of neptunium too high and the empty ones too low, so the real gap may be much wider than r²SCAN's, as it was by 1.5 to 2 eV in our tests of three dioxides.", "With spin–orbit coupling a gap in r²SCAN is usually too narrow, so it needn't be nearer the real one than the gap without.", "r²SCAN can choose the wrong magnetic order, or give one to a crystal that really has none."], "caution": "The crystal's structure or ground state is in some doubt; see the notes after the results.", "values": {"sites": {"Np": {"isomer_shift_mm_per_s": -59, "quadrupole_coupling_mm_per_s": null}}}, "structure": {"cell": {"a": 5.192, "c": 9.214}, "sites": [["Mg", "2b", 0, 0, 0], ["Pt", "2c", "1/3", "2/3", 0.25], ["Np", "2d", "2/3", "1/3", 0.25], ["O", "12i", 0.0093, 0.3424, 0.1296]], "relaxed_in": "r²SCAN", "starting_structure": "a calculated one from the Alexandria database"}, "ground_state": {"method": "r²SCAN", "program": "dft", "energy_above_hull_meV_per_atom": 41, "magnetic_order": "ferromagnetic", "kind_of_order_is_decided_in_this_method": false}, "notes_on_the_results": {"notes": ["At Np the calculation gives a quadrupole coupling eQVzz of +49.35 mm/s, from Vzz = +25.2 along c and η = 0, with Vzz in 10²¹ V/m².", "No quadrupole coupling is given as a value, since the f shell may be partly filled, and this calculation can't be relied on for which of its orbitals are filled.", "No hyperfine field is given, since at Np it usually comes mostly from the 5f electrons' orbital moment, which needs spin–orbit coupling.", "The remaining notes are on the crystal's structure and ground state.", "The magnetic order is undecided, since the lowest states are too close to rank with confidence."]}, "run_times": {"this_property": ["r²SCAN single point with electric field gradients (18 atoms, 196 k-points, spin-polarised, 800 eV cutoff): 37 s on 16 vCPUs (Intel Xeon)."]}}